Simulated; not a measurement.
{"formula": "Sr3P6O6N8", "space_group": "P-3", "property": "point defect", "of": {"defect": "N on O's site"}, "method": {"name": "HSE06 supercell at one k-point, with the atoms held where r²SCAN left them after a search in PBEsol, and corrected for its size", "program": "VASP 6.6.1, with our DFT code for the band gap and the permittivities, and pydefect 0.10.1 for the correction"}, "notes": ["Charges from +1 to −1 were calculated, in a supercell of 69 atoms whose images lie 9.5 Å apart. There, at one mean-value k-point, away from Γ, VASP relaxed ten defect structures with PBEsol, and then, with r²SCAN, the best at each charge that the defect held. A relaxation stops, often at its first step in the second functional, once it is predicted to gain under 4 meV more in the first or 8 meV in the second, and that gain is counted. One that runs out of steps may have up to 50 meV left. The size correction (after Kumagai and Oba) uses a static permittivity of 9.9 to 12.9 by axis.", "Each charge's spin was chosen at a k-point that splits degenerate levels, and in PBEsol unless another came close there, so a higher one may be the true one. Only the nearest neighbours are listed, so longer bonds may be left out.", "The remaining notes are on the crystal's structure and ground state.", "The gap in r²SCAN is typically 20 to 30% too narrow, by our tests."], "caution": "Some of these results are doubtful; see the notes after them.", "values": {"host_band_gap_eV": 6.01, "stable_charges": [1, 0, -1], "transition_levels": [{"charges": "+1/0", "above_valence_band_eV": 0.15, "below_conduction_band_eV": 5.86}, {"charges": "0/-1", "above_valence_band_eV": 1.31, "below_conduction_band_eV": 4.7}]}, "structure": {"cell": {"a": 7.312, "c": 6.031}, "sites": [["Sr", "1a", 0, 0, 0], ["Sr", "2d", "1/3", "2/3", 0.1158], ["P", "6g", 0.176, 0.3982, 0.6104], ["O", "6g", 0.0739, 0.3641, 0.8387], ["N", "2d", "1/3", "2/3", 0.58], ["N", "6g", 0.0275, 0.3302, 0.3942]], "relaxed_in": "r²SCAN", "starting_structure": "a measured one from the Crystallography Open Database"}, "ground_state": {"method": "r²SCAN", "program": "our DFT code", "energy_above_hull_meV_per_atom": 0, "magnetic_order": "none"}, "notes_on_the_results": {"notes": ["VASP then ran HSE06 on three of the defect's structures and on the perfect cell, with the atoms held. Those are the states that were stable in r²SCAN or might become so, and the hybrid hasn't tested any other charge. The valence-band top is the perfect cell's highest level, moved by r²SCAN's step from its k-point to the true top, and the gap of 6.0 eV is HSE06's by our DFT code.", "As the Fermi level rises through the gap, the defect's charge goes from +1 to 0, then −1. (+1/0) lies 0.15 eV above the valence-band top and 5.86 eV below the conduction-band bottom. (0/−1) lies 1.31 eV above the valence-band top and 4.70 eV below the conduction-band bottom.", "Counting from the valence-band top, the study from r²SCAN's energies, in the same gap, has (+1/0) at 0.38 eV; (0/−1) at 1.39 eV.", "At a charge of −1, it has 1 P at 1.54 Å, where O had 1 P at 1.53 Å. At a charge of 0, with one unpaired electron and 79% of the atoms' spin on one N, it has 1 P at 1.61 Å, where O had 1 P at 1.53 Å. At a charge of +1, with two unpaired electrons and 67% of the atoms' spin on one N, it has 1 P at 1.64 Å, where O had 1 P at 1.53 Å.", "At a charge of +1, HSE06 leaves a force of 1.6 eV/Å, net of any in the perfect cell, on an atom, so that state might gain up to some tenths of an eV by relaxing.", "In the study in r²SCAN, the last hole at a charge of +1 is bound hardly more deeply, if at all, than one that traps itself in the perfect crystal, which gains 0.29 eV with its self-interaction avoided. So it may belong or pass to the host, and that charge may not be stable. HSE06 often makes so wide a gap too narrow, by a few tenths of an eV or, in the widest, by over 2 eV, so levels may lie further from one edge or both than is given, and one just inside the true gap may be missed."], "on_the_method": {"known_error": "This sort of defect wasn't checked systematically, but donors' levels deeper than 0.1 eV were 0.3 eV from measured ones on average, and anion vacancies' 0.5 eV."}}, "run_times": {"this_property": ["Our DFT code, r²SCAN single point (23 atoms, 4×4×4 k-mesh): 12 s on 4 vCPUs (AMD EPYC).", "Our DFT code, HSE06 single point with band energies (23 atoms, 3×3×3 k-mesh, bands at 2 k-points): 49 s on 16 vCPUs (AMD EPYC).", "Our DFT code, r²SCAN single point with band energies (23 atoms, 80 k-points, bands at 4 k-points): 10 s on 4 vCPUs (AMD EPYC).", "Our DFT code, r²SCAN DFPT Γ-point phonons, permittivity and Born charges with their ground state (23 atoms, 4×4×4 k-mesh, further k-points of its own for the field's response): 53 s on 16 vCPUs (AMD EPYC).", "pydefect, finite-size charge corrections, 11 runs: 2 to 3 s each on 4 vCPUs (AMD EPYC), summing to 27 s.", "Its runs, timed or not, include those on the perfect crystal, and the semilocal search for the defect's structures."]}}